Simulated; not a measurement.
{"material": "amorphous SiO₂/largely crystalline HfO₂ with an oxide layer of 75% Tc and 25% Ge", "family": "dipole layers between amorphous silica and largely crystalline hafnia", "design": {"dopant": "Ge", "codopant": "Tc", "share": 75}, "added_cations_1e14_per_cm2": {"Ge": 1.81, "Tc": 5.44}, "method": "Learned potentials made this structure. NEP89 quenched the two films, and PET-MAD relaxed them, and then, with every mass set to 25 u, melted the middle of the stack at 5000 K, held it at 3200 K for 4.5 ps, cooled it to 1400 K in 9 ps and then to 100 K, and relaxed it. r²SCAN at 500 eV (PAW, Γ point, dipole correction) then relaxed it for up to 12 steps, towards 0.12 eV/Å. Atoms tagged 0 stayed where the potentials put them, and those tagged 2 moved as one body. The undoped stacks' and crystalline oxides' values were calculated beforehand in the DFT code, with the same PAW files. A threshold shift is the vacuum step of a blank, which is the same stack with a layer of HfO₂, less this stack's. In trials with Tc alone, no chain of bonds joined the silica to the hafnia in 8 of 11 cells. The shift of such a cell is that of two separate faces with the oxide between them, and not of a bonded gate stack.", "check_against_measurements": "This method missed its check: for six elements, differences between mean shifts were 0.32 V off, where 0.25 was allowed and predicting no change gives 0.44. That supports a large change's direction, and not its size. The other quantities are unchecked. No measured shift was compared for Ge. No measured shift was compared for Tc.", "limits": "There is no silicon channel, gate metal or fixed charge, and the layer was put at the interface by hand. The potentials have no explicit long-range electrostatics. PET-MAD's energies favour large dipoles more than r²SCAN's do, so it probably exaggerates differences between layers. The slab's free faces can set its gap. The melt's height is fixed by an assumed volume for each oxide, which the added thickness mostly repeats.", "note": "This is one small glass. Its step scatters from glass to glass by 0.6 to 1.2 V, depending on the layer, so only the mean of many is a prediction. A state's shares are as the DFT code divides it among the atoms, and another division would give other shares.", "zero_of_the_shifts": "The blank only adds HfO₂ to HfO₂, which should shift nothing, yet its vacuum step lies 0.26 ± 0.05 V from that of the stack with no layer, for an unknown cause. So the zero of these shifts is unsure by about that much, and those from the blank were mostly more negative than the measured ones.", "left_out_of_the_mean_because": "the gap was under 0.2 eV", "r2SCAN": {"vacuum_step_hafnia_less_silica_eV": 0.949, "slab_gap_eV": 0.025, "highest_filled_state_shares": {"O": 0.94, "Si": 0.0, "Hf": 0.05, "Tc": 0.01, "Ge": 0.0}, "lowest_empty_state_shares": {"O": 0.47, "Si": 0.02, "Hf": 0.0, "Tc": 0.51, "Ge": 0.0}, "threshold_shift_V": -2.651, "largest_force_left_eV_per_angstrom": 0.941, "dopants": {"Ge": {"effective_coordination_number": 4.44, "oxygen_bond_angstrom": 1.792, "share_of_its_oxygens_on_Si": 0.33, "share_of_its_oxygens_on_Hf": 0.56}, "Tc": {"effective_coordination_number": 4.01, "oxygen_bond_angstrom": 1.74, "share_of_its_oxygens_on_Si": 0.15, "share_of_its_oxygens_on_Hf": 0.42}}, "Si_O_Si_bridges": 44, "oxygens_on_one_Si": 8, "O_O_bonds": 0}, "structure_from_the_learned_potentials": {"cell_angstrom": [10.5, 10.5, 31.0], "elements": "O O O O O Si Si Si Si O Si Si O O O O O O O O Si Si O O Si Si O O O O Si O O Si Si O O Si O O Si Si Si Si O Si O O O O O O Si Si O O O Si O O O O O Si O O O O O Si O O Hf O Hf Hf Hf Hf O O O O O O O O O O O Hf O O O O O O O O O O O O O O Hf Hf Hf O O O O O Hf Hf Hf O O O O O Hf Hf Hf Hf Hf Hf O Hf O Hf Hf O O O O O Hf Hf O O Hf O O O O O O Tc O O Ge O O O Tc O O O Tc O O O O Ge O O Tc O O O O Tc O O Tc O O", "tags": "011010011110010011100101011000111100001111111011100001110000000000111001221111211121211221222121121212211212212121211212122122221122111121222112111111111111111111111111111111111", "positions_angstrom": [[1.5, 6.109, 8.335], [10.393, 2.134, 11.305], [1.015, 4.915, 17.283], [9.453, 1.032, 5.008], [0.859, 8.067, 11.56], [4.208, 8.184, 6.014], [9.647, 2.476, 5.803], [10.332, 6.818, 11.447], [1.647, 9.025, 10.517], [3.275, 9.15, 10.337], [6.825, 3.823, 9.036], [3.072, 6.487, 8.202], [7.533, 4.379, 7.705], [0.683, 5.835, 12.379], [8.498, 3.562, 5.39], [2.8, 2.696, 7.327], [1.855, 1.614, 9.397], [3.278, 7.491, 16.01], [9.973, 5.195, 14.641], [9.347, 2.106, 7.366], [7.524, 4.675, 6.118], [0.87, 5.053, 13.77], [7.769, 8.031, 7.447], [6.634, 5.418, 12.59], [6.704, 9.218, 7.477], [0.362, 7.196, 8.615], [8.734, 6.725, 11.853], [3.265, 4.152, 5.243], [8.193, 6.123, 5.734], [9.105, 8.671, 5.207], [3.481, 5.992, 15.474], [6.086, 10.06, 18.293], [7.035, 2.147, 9.317], [9.966, 3.032, 12.548], [9.963, 10.041, 5.52], [0.976, 9.902, 5.0], [5.645, 8.907, 6.292], [2.952, 1.328, 8.192], [2.195, 5.464, 14.567], [4.786, 5.8, 14.457], [7.911, 5.33, 11.609], [4.619, 8.284, 9.899], [0.495, 1.122, 10.213], [5.952, 4.853, 13.927], [10.08, 6.538, 9.855], [2.338, 2.895, 5.771], [9.656, 0.628, 9.409], [5.475, 8.093, 11.283], [7.26, 4.873, 10.18], [3.351, 7.867, 7.367], [0.69, 3.065, 5.639], [9.98, 10.101, 7.142], [4.397, 5.188, 5.881], [5.39, 1.895, 9.345], [5.731, 8.935, 8.852], [8.989, 4.174, 11.923], [5.934, 4.643, 5.678], [2.359, 10.478, 5.615], [3.961, 5.355, 7.45], [3.424, 9.337, 5.193], [2.252, 0.192, 7.248], [2.692, 1.472, 5.021], [4.458, 0.77, 8.456], [8.807, 7.499, 6.34], [10.143, 7.243, 7.203], [4.354, 6.725, 5.266], [1.04, 8.597, 9.061], [4.862, 1.678, 10.893], [5.186, 3.494, 8.962], [9.003, 0.622, 7.924], [7.481, 0.161, 7.494], [6.796, 10.494, 12.217], [3.932, 4.865, 25.571], [5.082, 3.114, 25.996], [8.008, 8.316, 21.763], [10.039, 9.771, 19.869], [2.69, 8.496, 21.823], [3.042, 4.727, 18.527], [10.332, 3.124, 26.0], [0.917, 2.345, 15.899], [4.521, 9.687, 13.503], [1.473, 3.27, 22.372], [2.64, 3.122, 25.946], [0.951, 10.347, 18.608], [5.403, 4.865, 24.182], [7.5, 2.958, 19.508], [4.117, 5.533, 20.068], [5.402, 8.367, 24.179], [10.329, 10.123, 25.994], [5.613, 9.948, 20.441], [7.887, 10.121, 25.945], [7.929, 8.371, 23.988], [5.403, 1.368, 24.177], [4.088, 6.723, 22.142], [2.638, 10.118, 25.942], [1.64, 4.779, 20.188], [9.607, 4.806, 20.398], [2.682, 1.374, 23.987], [1.821, 1.744, 20.36], [2.68, 8.372, 23.983], [7.276, 0.298, 15.849], [5.08, 10.117, 25.992], [5.077, 6.615, 25.994], [6.604, 3.473, 22.24], [8.194, 4.87, 21.909], [1.268, 10.124, 24.469], [3.099, 1.261, 21.825], [7.931, 4.87, 23.99], [10.328, 6.62, 25.996], [2.412, 2.86, 17.949], [7.886, 6.624, 25.945], [4.175, 9.946, 21.955], [6.521, 3.118, 24.47], [8.294, 0.926, 21.879], [1.271, 3.124, 24.471], [1.714, 10.219, 22.364], [6.775, 6.548, 22.381], [7.932, 1.373, 23.989], [6.74, 9.948, 22.408], [7.89, 3.121, 25.947], [2.931, 4.859, 21.839], [3.93, 8.366, 25.568], [9.18, 8.37, 25.573], [0.145, 6.58, 20.739], [6.517, 6.617, 24.471], [9.184, 4.87, 25.574], [2.636, 6.622, 25.938], [3.936, 1.367, 25.57], [1.543, 6.56, 22.281], [0.182, 3.03, 20.801], [6.519, 10.119, 24.47], [0.152, 8.372, 24.183], [4.031, 0.709, 19.847], [7.774, 10.055, 20.297], [9.112, 2.989, 22.122], [1.109, 8.41, 20.52], [9.184, 1.373, 25.574], [2.518, 0.95, 18.607], [0.154, 1.376, 24.183], [2.681, 4.867, 23.985], [1.266, 6.621, 24.467], [5.119, 7.446, 17.839], [4.037, 3.156, 21.682], [0.152, 4.871, 24.181], [6.196, 7.96, 20.461], [4.88, 3.32, 19.192], [7.112, 4.466, 14.982], [3.578, 8.084, 17.965], [9.77, 1.209, 20.52], [3.263, 3.938, 11.531], [8.767, 3.932, 14.934], [7.411, 8.185, 16.631], [10.435, 2.616, 18.635], [3.35, 9.755, 17.431], [5.92, 9.151, 12.743], [6.835, 8.256, 13.821], [8.954, 10.044, 17.968], [9.193, 7.863, 20.033], [4.092, 2.681, 12.242], [2.382, 6.833, 18.361], [3.739, 8.563, 19.749], [1.123, 10.428, 11.066], [0.862, 3.516, 13.23], [5.459, 6.447, 21.021], [5.254, 3.39, 13.444], [9.424, 9.771, 22.109], [7.427, 9.77, 17.182], [9.046, 2.565, 13.842], [3.941, 6.83, 9.554], [3.773, 5.013, 16.721], [3.029, 1.7, 13.046], [0.364, 3.329, 17.145], [6.168, 1.451, 21.017], [9.107, 3.557, 16.613], [6.085, 3.148, 20.405], [6.592, 5.098, 20.436], [9.304, 6.618, 22.223]]}, "structure_after_r2SCAN": {"cell_angstrom": [10.5, 10.5, 31.0], "elements": "O O O O O Si Si Si Si O Si Si O O O O O O O O Si Si O O Si Si O O O O Si O O Si Si O O Si O O Si Si Si Si O Si O O O O O O Si Si O O O Si O O O O O Si O O O O O Si O O Hf O Hf Hf Hf Hf O O O O O O O O O O O Hf O O O O O O O O O O O O O O Hf Hf Hf O O O O O Hf Hf Hf O O O O O Hf Hf Hf Hf Hf Hf O Hf O Hf Hf O O O O O Hf Hf O O Hf O O O O O O Tc O O Ge O O O Tc O O O Tc O O O O Ge O O Tc O O O O Tc O O Tc O O", "tags": "011010011110010011100101011000111100001111111011100001110000000000111001221111211121211221222121121212211212212121211212122122221122111121222112111111111111111111111111111111111", "positions_angstrom": [[1.5, 6.109, 8.335], [10.355, 2.058, 11.184], [1.135, 3.798, 17.395], [9.453, 1.032, 5.008], [0.908, 7.911, 11.583], [4.208, 8.184, 6.014], [9.647, 2.476, 5.803], [10.338, 6.679, 11.544], [1.626, 8.932, 10.554], [3.252, 9.104, 10.342], [6.836, 3.802, 9.049], [3.072, 6.487, 8.202], [7.533, 4.379, 7.705], [0.611, 5.764, 12.609], [8.498, 3.562, 5.39], [2.8, 2.696, 7.327], [1.863, 1.53, 9.402], [3.348, 6.629, 16.237], [10.023, 4.759, 14.796], [9.347, 2.106, 7.366], [7.524, 4.675, 6.118], [0.866, 4.751, 13.852], [7.769, 8.031, 7.447], [6.704, 5.098, 12.758], [6.704, 9.218, 7.477], [0.326, 7.145, 8.653], [8.716, 6.596, 11.893], [3.265, 4.152, 5.243], [8.193, 6.123, 5.734], [9.105, 8.671, 5.207], [3.526, 5.168, 15.617], [6.226, 8.959, 18.458], [7.077, 2.125, 9.25], [9.948, 2.849, 12.49], [9.963, 10.041, 5.52], [0.976, 9.902, 5.0], [5.645, 8.907, 6.292], [2.952, 1.328, 8.192], [2.246, 4.921, 14.612], [4.835, 5.114, 14.601], [7.915, 5.176, 11.697], [4.615, 8.278, 9.9], [0.499, 1.015, 10.185], [6.108, 4.346, 14.063], [10.116, 6.436, 9.919], [2.338, 2.895, 5.771], [9.658, 0.532, 9.386], [5.484, 8.137, 11.292], [7.258, 4.808, 10.23], [3.351, 7.867, 7.367], [0.69, 3.065, 5.639], [9.98, 10.101, 7.142], [4.397, 5.188, 5.881], [5.432, 1.852, 9.344], [5.725, 8.93, 8.848], [9.027, 4.048, 11.91], [5.934, 4.643, 5.678], [2.359, 10.478, 5.615], [3.961, 5.355, 7.45], [3.424, 9.337, 5.193], [2.252, 0.192, 7.248], [2.692, 1.472, 5.021], [4.458, 0.77, 8.456], [8.807, 7.499, 6.34], [10.143, 7.243, 7.203], [4.354, 6.725, 5.266], [0.991, 8.551, 9.096], [5.014, 1.453, 10.872], [5.193, 3.458, 9.01], [9.003, 0.622, 7.924], [7.481, 0.161, 7.494], [7.511, 10.136, 11.668], [4.02, 3.602, 25.672], [5.17, 1.851, 26.097], [8.104, 7.062, 21.88], [10.14, 8.54, 19.982], [2.786, 7.263, 21.941], [3.128, 3.596, 18.609], [10.42, 1.861, 26.101], [1.002, 1.32, 15.858], [5.217, 10.356, 13.153], [1.569, 2.027, 22.454], [2.728, 1.859, 26.047], [1.081, 9.133, 18.73], [5.491, 3.603, 24.283], [7.52, 1.766, 19.439], [4.192, 4.379, 20.156], [5.49, 7.104, 24.28], [10.417, 8.86, 26.096], [5.679, 8.73, 20.6], [7.975, 8.858, 26.046], [8.017, 7.108, 24.089], [5.491, 0.106, 24.278], [4.179, 5.46, 22.299], [2.726, 8.856, 26.043], [1.748, 3.531, 20.251], [9.677, 3.562, 20.489], [2.77, 0.111, 24.088], [1.881, 0.546, 20.458], [2.768, 7.11, 24.084], [7.486, -0.389, 16.233], [5.167, 8.855, 26.093], [5.165, 5.353, 26.095], [6.774, 2.13, 22.302], [8.282, 3.598, 22.026], [1.356, 8.861, 24.57], [3.168, 0.06, 21.941], [8.019, 3.607, 24.091], [10.416, 5.357, 26.097], [2.439, 1.725, 17.981], [7.974, 5.361, 26.046], [4.266, 8.754, 22.133], [6.609, 1.855, 24.571], [8.354, -0.247, 21.972], [1.359, 1.861, 24.572], [1.783, 8.977, 22.439], [6.866, 5.286, 22.475], [8.02, 0.11, 24.09], [6.849, 8.729, 22.501], [7.977, 1.858, 26.048], [3.014, 3.61, 21.955], [4.018, 7.104, 25.669], [9.268, 7.108, 25.674], [0.225, 5.34, 20.848], [6.605, 5.354, 24.572], [9.272, 3.607, 25.675], [2.724, 5.36, 26.039], [4.023, 0.104, 25.672], [1.633, 5.294, 22.367], [0.26, 1.802, 20.877], [6.607, 8.856, 24.571], [0.24, 7.11, 24.284], [4.087, -0.484, 20.01], [7.881, 8.796, 20.411], [9.261, 1.752, 22.248], [1.2, 7.157, 20.639], [9.272, 0.11, 25.675], [2.594, -0.189, 18.736], [0.242, 0.113, 24.284], [2.769, 3.605, 24.086], [1.354, 5.359, 24.568], [5.227, 6.33, 18.021], [4.149, 1.932, 21.769], [0.24, 3.609, 24.282], [6.274, 6.732, 20.594], [4.894, 2.153, 19.234], [7.265, 4.017, 15.126], [3.701, 6.993, 18.169], [9.79, 0.016, 20.543], [3.612, 3.653, 11.792], [8.896, 3.429, 15.057], [7.247, 7.36, 16.368], [10.492, 1.399, 18.594], [3.58, 8.694, 17.695], [6.331, 9.254, 12.49], [7.052, 8.378, 13.693], [9.061, 8.675, 18.062], [9.284, 6.628, 20.154], [4.285, 2.25, 12.4], [2.505, 5.719, 18.516], [3.847, 7.393, 19.977], [1.08, 10.331, 11.088], [0.864, 3.304, 13.119], [5.529, 5.219, 21.154], [5.594, 2.817, 13.518], [9.519, 8.564, 22.164], [7.51, 8.768, 17.28], [9.062, 2.254, 13.729], [3.961, 6.817, 9.546], [3.745, 4.032, 16.736], [3.104, 1.43, 13.228], [0.491, 2.22, 17.183], [6.312, 0.224, 21.011], [9.274, 2.706, 16.59], [6.158, 1.926, 20.413], [6.635, 3.819, 20.57], [9.391, 5.366, 22.326]]}, "run_times": ["melt and quench of 2 cells with the learned potential PET-MAD, 64 runs (177 atoms): 2,318 to 9,558 s each on 4 vCPUs (AMD EPYC, Intel Xeon).", "r²SCAN relaxation, 124 runs (177 atoms): 171 to 2,116 s each on 16 vCPUs (AMD EPYC, Intel Xeon).", "HSE06 single point, 3 runs (177 atoms): 938 to 993 s each on 16 vCPUs (AMD EPYC)."]}